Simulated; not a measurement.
{"formula": "BiFeO4", "space_group": "I4_1md", "property": "electric field gradients and quadrupole couplings", "method": {"name": "r²SCAN+U (U = 2.5 eV on Fe)", "program": "dft", "known_error": "In our tests on 74 crystals, none a known magnet or with a U, 83 quadrupole couplings lay typically 10% from the measured ones, but small ones can be far off, and in four salts with nearly degenerate d orbitals Fe's Mössbauer splittings were mostly 1.6 to 3 times too large."}, "notes": ["The gradients are for atoms at rest. Vzz is the tensor's principal value of largest size. A coupling is the size of eQVzz/h, for the isotope's tabulated quadrupole moment Q (Stone, IAEA, INDC(NDS)-0833, 2021, and for Bi arXiv:2503.19488). A site's number counts its element's sites in the structure's order. The gradients are calculated with harder PAW data than usual, which can change the gradients at elements other than Bi by about a tenth.", "Spin–orbit coupling is left out, which can move the gradients at and beside Bi. In our tests it moved some heavy elements' by next to nothing, and Bi's in Bi₂Se₃ by over half.", "The gradients are those of the magnetic state, whose order, uneven filling of the orbitals or slight distortion can give a site a gradient or an asymmetry that the structure's symmetry forbids. Where it makes a site's atoms differ, the largest is given. An NQR line leaves out the hyperfine field of that order, which would split it.", "The remaining notes are on the crystal's structure and ground state.", "The ground state's two gaps alone don't show whether spin–orbit coupling has inverted the bands.", "In our tests on oxides, the gap in r²SCAN with a U missed measured ones by 0.5 eV on average, and was about as often too wide as too narrow.", "r²SCAN+U can choose the wrong magnetic order, or give one to a crystal that really has none."], "caution": "Some of these results are doubtful; see the notes after them.", "values": {"sites": {"Bi": {"Vzz_1e21_V_per_m2": -13.1, "asymmetry": 0.1, "Vzz_axis": "along c", "isotope": "209Bi", "quadrupole_coupling_size_MHz": 134, "highest_NQR_line_MHz": 22.3}, "Fe": {"Vzz_1e21_V_per_m2": 2.48, "asymmetry": 0.57}, "O1": {"Vzz_1e21_V_per_m2": -10.2, "asymmetry": 0.86, "isotope": "17O", "quadrupole_coupling_size_MHz": 6.32, "highest_NQR_line_MHz": 1.71}, "O2": {"Vzz_1e21_V_per_m2": -12.1, "asymmetry": 0.6, "isotope": "17O", "quadrupole_coupling_size_MHz": 7.51, "highest_NQR_line_MHz": 2.12}}}, "structure": {"cell": {"a": 6.758, "c": 6.381}, "sites": [["Bi", "4a", 0, 0, 0], ["Fe", "4a", 0, 0, 0.4835], ["O", "8b", 0, 0.3015, 0.5004], ["O", "8b", 0, 0.3111, 0.9858]], "relaxed_in": "r²SCAN+U (U = 2.5 eV on Fe)", "starting_structure": "a calculated one from the Open Quantum Materials Database"}, "ground_state": {"method": "r²SCAN+U", "program": "dft", "energy_above_hull_meV_per_atom": 43, "magnetic_order": "antiferromagnetic"}, "notes_on_the_results": {"notes": ["By Löwdin's projections, Bi's p orbital along the axis of Vzz holds 0.56 electrons, and the two across it 0.55 each on average. These counts move charge from anions to cations, so they compare only between sites with like neighbours, and to about 0.03 electron. In our tests an imbalance of under 0.2 electron followed the gradient poorly.", "Where the asymmetry is near 1, Vzz's sign and axis say little.", "The remaining notes are on the crystal's structure and ground state.", "The electrons with a U may settle in several states, and this is the lowest that a search found in this cell."]}, "run_times": {"this_property": ["r²SCAN+U single point with electric field gradients (12 atoms, 256 k-points, spin-polarised, 800 eV cutoff): 66 s on 4 vCPUs (AMD EPYC).", "r²SCAN+U single point (12 atoms, 256 k-points, spin-polarised): 41 s on 4 vCPUs (AMD EPYC).", "Together these used 7.1 vCPU-minutes."]}}